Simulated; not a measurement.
{"formula": "Sr3SbN", "space_group": "Pm-3m", "property": "Bader charges", "method": {"name": "r²SCAN+rVV10, with Bader's analysis of the density", "program": "our DFT code", "known_error": "In our tests on over 100 crystals, our DFT code's and VASP's mean charges of an element differed by 0.01 e in the median, and by about 0.3 e at most, in perchlorates, where our DFT code's match a calculation with all the electrons."}, "notes": ["A Bader charge is not an oxidation state: in a salt it's usually smaller, and in an alloy it also counts how the atoms share the space.", "Our own script averages the atoms' charges, and gives any maximum of the density on a bond between two like atoms of a non-metal or metalloid to those atoms.", "The values leave out spin–orbit coupling.", "The remaining notes are on the crystal's structure and ground state.", "Without spin–orbit coupling, a narrow gap in r²SCAN+rVV10 of a compound of Sb, Te, Hg or Tl can be too wide as well as too narrow."], "caution": "The crystal's structure or ground state is in some doubt; see the notes after the results.", "values": {"mean_charges_e": {"Sr": 1.37, "Sb": -2.08, "N": -2.03}, "mean_basin_volumes_Å3": {"Sr": 20.2, "Sb": 56.4, "N": 20.6}}, "structure": {"cell": {"a": 5.163}, "sites": [["Sr", "3c", 0, 0.5, 0.5], ["Sb", "1a", 0, 0, 0], ["N", "1b", 0.5, 0.5, 0.5]], "relaxed_in": "r²SCAN+rVV10", "starting_structure": "a calculated one from the Materials Project"}, "ground_state": {"method": "r²SCAN+rVV10", "program": "our DFT code", "energy_above_hull_meV_per_atom": 0, "magnetic_order": "none"}, "notes_on_the_results": {"notes": ["The remaining notes are on the crystal's structure and ground state.", "Learned potentials relaxed some other structures of this formula and put them higher, and DFT didn't calculate them, so one may still be lower."]}, "run_times": {"this_property": ["Our DFT code, r²SCAN+rVV10 single point with Bader charges (5 atoms, 7×7×7 k-mesh): 6 s on 4 vCPUs (AMD EPYC)."]}}